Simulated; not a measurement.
{"formula": "Ba2PaIrO6", "space_group": "Fm-3m", "property": "relaxed structure and formation energy", "method": {"name": "r²SCAN", "program": "dft", "known_error": "On compounds of Pa to Cm in our tests, with or without rVV10, it missed over 50 measured formation enthalpies by 0.07 to 0.08 eV per atom and 147 volumes by 2.2% on average. Its competing phases and elements may have used any of our builds. Put on one zero, their energies agreed within 0.13 meV per atom in nine of ten, but about one magnetic run in fifty ended in another state."}, "notes": ["A learned potential took the relaxation's first steps, and DFT finished it. No distortion of lower symmetry was looked for, except any that an order of spins or orbitals brings, so the crystal may be unstable against one.", "The values with spin–orbit coupling rest on a further run, with no atom moved. All the others leave it out. With Pa to Cm we haven't tested the coupling's effect on the formation energy against measurement, and it can differ much between functionals and between programs.", "The hull is built from a list of measured and predicted phases of these elements, in the same method. Most of those were relaxed by a learned potential and then loosely by DFT, which in a few left the potential's cell as it was.", "In our tests the cohesive energies of 22 transition metals missed by 0.4 eV per atom on average, and a compound carries its elements' errors in proportion.", "In our tests the cohesive energies of Th to Cm missed by up to 1 eV per atom.", "The formation energy is relative to bcc Ba, tetragonal Pa, fcc Ir and O₂ molecules.", "Our list of phases has no other structure of this formula, so none was compared.", "Few compounds of Pa have been made, so a missing competing phase is likelier than usual.", "Protactinium has no stable isotope, so this crystal is radioactive.", "Where empty 5f levels set the gap, that in r²SCAN can be far narrower than a hybrid functional's, and we haven't tested it against measurement.", "With spin–orbit coupling a gap in r²SCAN is usually too narrow, so it needn't be nearer the real one than the gap without."], "values": {"formation_energy_eV_per_atom": -2.874, "energy_above_hull_meV_per_atom": 12, "cohesive_energy_eV_per_atom": 6.34, "band_gap_eV": 1.7, "gap_is_direct": true, "least_direct_gap_eV": 1.7, "density_g_per_cm3": 8.8, "volume_Å3_per_atom": 14.98, "magnetic_order": "none", "formation_energy_with_spin_orbit_eV_per_atom": -2.895, "band_gap_with_spin_orbit_eV": 1.43, "least_direct_gap_with_spin_orbit_eV": 1.43, "dimensions_of_bonding": 3, "is_polar": false, "nearest_neighbours_Å": {"Ir–O": 2.05, "Pa–O": 2.16, "Ba–O": 2.98}, "neighbours": {"Ba": "12 O at 2.98 Å [BaO₁₂ cuboctahedron]", "Pa": "6 O at 2.16 Å [PaO₆ octahedron]", "Ir": "6 O at 2.05 Å [IrO₆ octahedron]", "O": "1 Ir at 2.05 Å, 1 Pa at 2.16 Å and 4 Ba at 2.98 Å"}, "shortest_distances_of_other_pairs_Å": {"Ba–Pa": 3.65, "Ba–Ir": 3.65}, "lowest_mixture_of_other_formulas": [{"formula": "Ba4PaIr3O12", "space_group": "C2/m", "share_of_atoms": 0.545, "formation_energy_eV_per_atom": -2.387, "structure_is_by_analogy": true}, {"formula": "Ba2Pa2O7", "space_group": "Imma", "share_of_atoms": 0.3, "formation_energy_eV_per_atom": -3.695, "structure_is_by_analogy": true}, {"formula": "Ba4Pa2O9", "space_group": "P2_1/c", "share_of_atoms": 0.136, "formation_energy_eV_per_atom": -3.489, "structure_is_by_analogy": true}, {"formula": "Ir", "share_of_atoms": 0.018}], "energy_above_that_mixture_meV_per_atom": 12}, "structure": {"cell": {"a": 8.43}, "sites": [["Ba", "8c", 0.25, 0.25, 0.25], ["Pa", "4a", 0, 0, 0], ["Ir", "4b", 0.5, 0.5, 0.5], ["O", "24e", 0.2564, 0, 0]], "relaxed_in": "r²SCAN", "before_relaxation": {"source": "a calculated one from the Alexandria database", "space_group": "Fm-3m", "cell": {"a": 8.5}, "sites": [["Ba", "8c", 0.25, 0.25, 0.25], ["Pa", "4a", 0, 0, 0], ["Ir", "4b", 0.5, 0.5, 0.5], ["O", "24e", 0.2559, 0, 0]]}}, "notes_on_the_results": {"notes": ["Through its 12 O, Ba shares faces with 6 Ba, 4 Pa and 4 Ir, and corners with 12 Ba. Through its 6 O, Pa shares faces with 8 Ba, and corners with 6 Ir. Through its 6 O, Ir shares faces with 8 Ba, and corners with 6 Pa.", "No moments survive from a start with parallel spins.", "The band gap is direct, at X."]}, "run_times": {"relaxation_and_ground_state": ["The learned potential PET-MAD, first guess at the structure, which DFT may not use (10 atoms): 11 s on 4 vCPUs (AMD EPYC).", "r²SCAN single point, 3 runs (10 atoms): from 4 s (7×7×7 k-mesh) to 7 s (4×4×4 k-mesh, spin-polarised) on 4 vCPUs (AMD EPYC), summing to 17 s.", "r²SCAN relaxation (10 atoms, 4×4×4 k-mesh, 4 steps): 9 s on 4 vCPUs (AMD EPYC).", "r²SCAN single point with band energies, 2 runs (10 atoms, 4×4×4 k-mesh): 4 s (bands at 33 k-points) and 9 s (bands at 21 k-points) on 4 vCPUs.", "r²SCAN+SOC single point with band energies (10 atoms, 4×4×4 k-mesh, bands at 7 k-points): 15 s on 4 vCPUs (Intel Xeon).", "r²SCAN+SOC single point with band energies (10 atoms, 4×4×4 k-mesh, with a search for the band edges over many further k-points): 4 s on 16 vCPUs (AMD EPYC).", "Together these used 5.4 vCPU-minutes."]}}